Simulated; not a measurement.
{"formula": "RbBBr4", "space_group": "Cmcm", "property": "Bader charges", "method": {"name": "r²SCAN+rVV10, with Bader's analysis of the density", "program": "our DFT code", "known_error": "In our tests on over 100 crystals, our DFT code's and VASP's mean charges of an element differed by 0.01 e in the median, and by about 0.3 e at most, in perchlorates, where our DFT code's match a calculation with all the electrons."}, "notes": ["A Bader charge is not an oxidation state: in a salt it's usually smaller, and in an alloy it also counts how the atoms share the space.", "Our own script averages the atoms' charges, and gives any maximum of the density on a bond between two like atoms of a non-metal or metalloid to those atoms.", "The remaining notes are on the crystal's structure and ground state.", "The gap of a halide in r²SCAN+rVV10 is typically 25 to 35% too narrow, by our tests."], "caution": "The crystal's structure or ground state is in some doubt; see the notes after the results.", "structure": {"cell": {"a": 7.003, "b": 11.83, "c": 9.542}, "sites": [["Rb", "4c", 0, 0.1609, 0.25], ["B", "4c", 0, 0.8061, 0.25], ["Br", "8f", 0, 0.2961, 0.5801], ["Br", "8g", 0.2348, 0.9069, 0.25]], "relaxed_in": "r²SCAN+rVV10", "starting_structure": "a calculated one from the Alexandria database"}, "values": {"mean_charges_e": {"Rb": 0.87, "B": 1.51, "Br": -0.59}, "mean_basin_volumes_Å3": {"Rb": 28.5, "B": 4.5, "Br": 38.2}}, "ground_state": {"method": "r²SCAN+rVV10", "program": "our DFT code", "energy_above_hull_meV_per_atom": 14, "magnetic_order": "none"}, "notes_on_the_results": {"notes": ["The basins leave out 6% of the cell, where the density is under 0.001 electrons per bohr³.", "The remaining notes are on the crystal's structure and ground state.", "The crystal's relaxation began in space group P2_1/m with 12 atoms in the primitive cell, and ended within 0.03 Å of the higher symmetry of space group Cmcm.", "The crystal lies 14 meV per atom above another structure of this formula, one built by analogy with a form of RbBCl₄, in space group Pnma."]}, "run_times": {"this_property": ["Our DFT code, r²SCAN+rVV10 single point with Bader charges (12 atoms, 96 k-points): 10 s on 16 vCPUs (AMD EPYC)."]}}